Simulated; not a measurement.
{"formula": "TlAgCeBr6", "space_group": "P-31c", "property": "refractive index and optical absorption", "method": {"name": "r²SCAN+rVV10 by independent particles, moved to HSE06's gap, without excitons, local fields, phonons or spin–orbit coupling", "program": "dft", "known_error": "In our tests on 54 crystals with direct gaps over 1.2 eV, it missed the refractive index measured below the gap by 3% on average, while Abbe numbers were about a quarter too high, and absorption near the edge was often only half the measured."}, "notes": ["The onsets share the error of HSE06's gap. In our three tests on gaps that end in an empty f level, HSE06 without spin–orbit coupling lay 0 to 1.1 eV above the measured optical gap.", "In our tests on five halides of Tl or Pb, HSE06's gap with the coupling was 0.4 to 1.0 eV narrower than the measured one.", "Coordinates of k are in the reciprocal axes of the conventional cell.", "The remaining notes are on the crystal's structure and ground state.", "r²SCAN leaves the 4f electron of trivalent Ce at the Fermi level, which can make an insulator a metal. A partly filled 4f shell has several states in r²SCAN, and a calculation can end in one that is up to 0.1 eV per atom above the lowest.", "r²SCAN+rVV10 puts Cu's and Ag's filled d levels too high, so such a compound's gap is typically 1 to 2 eV too narrow, and can close."], "caution": "Some of these results are doubtful; see the notes after them.", "structure": {"cell": {"a": 7.189, "c": 13.942}, "sites": [["Tl", "2b", 0, 0, 0], ["Ag", "2c", "1/3", "2/3", 0.25], ["Ce", "2d", "2/3", "1/3", 0.25], ["Br", "12i", 0.0048, 0.3679, 0.6317]], "relaxed_in": "r²SCAN+rVV10", "starting_structure": "a calculated one from the Alexandria database"}, "values": {"refractive_index_at_long_wavelengths": 2.19, "electronic_permittivity": 4.79, "refractive_index_at_589_nm": 1.92, "refractive_index_at_589_nm_by_polarisation": {"across c": 1.92, "along c": 1.97}, "birefringence_at_long_wavelengths": 0.059, "birefringence_at_589_nm": 0.047, "abbe_number": null, "onset_of_direct_absorption_at_1_per_μm_eV": 1.61, "onset_above_band_gap_eV": 0.15, "onset_of_direct_absorption_at_10_per_μm_eV": 1.77, "direct_absorption_at_589_nm_per_μm": 27, "efficiency_of_an_ideal_solar_cell_0.5_μm_thick_by_direct_absorption_percent": 28.0}, "ground_state": {"method": "r²SCAN+rVV10", "program": "dft", "energy_above_hull_meV_per_atom": 41, "magnetic_order": "none"}, "notes_on_the_results": {"notes": ["Every transition is moved up by 0.96 eV, which makes the least direct gap 1.46 eV, as in HSE06. That is also its band gap.", "The transition across r²SCAN+rVV10's least direct gap, at a point near k = (0.34, 0.33, 0.43), is forbidden or nearly so: its Kane energy 2|p|²/m is under 0.01 eV. No transition at that point up to 3.0 eV higher has a mean Kane energy of 1 eV.", "The polarisations' onsets lie close together: their spread, from where one reaches 1 per μm to where all do, is 0.06 eV.", "Up to 8 eV, the mean ε₂, smoothed by 0.1 eV, has 6 peaks, of which the lowest in energy and the most prominent are 4.3 at 2.0 eV, 1.8 at 2.7 eV, 2.7 at 5.0 eV and 5.5 at 6.3 eV.", "Light of 589 nm lies above the direct gap, so the index there is the real part of a complex one, which we haven't tested and which can change fast with the wavelength. The mean index doesn't rise from 656 nm to 486, where it is 2.60 and 2.09, so it has no Abbe number.", "Sunlight (AM1.5G) offers 30.5 mA/cm² above the band gap of 1.46 eV, of which a film 500 nm thick on a mirror, with no reflection at its front, absorbs 26.3. With only the radiative loss of a perfect absorber with that gap, a film's efficiency would be 28.0%. That is as uncertain as the absorption near the edge.", "The shift exceeds the gap that it corrects, so the strength of the absorption near the edge is uncertain. If p, d or f levels of Tl form a band edge, spin–orbit coupling mixes them, which can brighten a weak or forbidden transition, though not one that parity forbids. r²SCAN+rVV10 misplaces the f levels of Ce, so the transitions from or to them are unreliable.", "Spin–orbit coupling, which is left out, narrows the least direct gap by 0.18 eV, and may move the onsets by as much.", "The remaining notes are on the crystal's structure and ground state.", "Its Ce comes out tetravalent, with no moment, which is doubtful in a compound without N, O, F or Cl: in our tests Ce was trivalent in all 30 such compounds that had a gap and a measured structure, though most of their formulas ask for that. So the real crystal, if it exists, may have moments on Ce, and then a narrower gap or none, whatever the method's usual error."]}, "run_times": {"this_property": ["HSE06 single point with band energies (18 atoms, 32 k-points, bands at 1 k-point): 1.7 min on 32 vCPUs (Intel Xeon).", "r²SCAN+rVV10 single point with independent-particle optics (18 atoms, 75 k-points, 217 bands, k·p interpolation between the k-points): 19 s on 16 vCPUs (AMD EPYC).", "r²SCAN+rVV10 single point with independent-particle optics (18 atoms, 75 k-points, 1 k-point for the optics, 49 empty bands): 44 s on 16 vCPUs (Intel Xeon).", "Together these used 71 vCPU-minutes."]}}